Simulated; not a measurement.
{"series": "Guests put into the same voids of amorphous Ta₅₀C₂₅N₂₅, in which only the guest changes", "guest": "Ge", "host": "amorphous Ta₅₀C₂₅N₂₅", "what": "One extra Ge atom, put in turn into each cell's roomiest void and the roomiest that lies 4.5 Å or more from that, and the lowest way that was found out of the place in which it comes to rest. That can be the site of a host atom, which it has pushed away. These are single hops, often uphill or with neighbours moving too, and not a path across the film.", "method": "Plane-wave PAW DFT in our DFT code, in neutral cells at the host's own lattice, with a Gaussian smearing of 0.1 eV and no vibrational terms. r²SCAN relaxed the atoms to about 0.025 eV/Å, and ran climbing-image elastic bands to 0.06, at the one k-point (¼, ¼, ¼) and without the program's default test that a top has only one unstable direction. Its energies are single points with a search for lower electronic states, on a shifted 2×2×2 mesh, with a smooth cutoff centred on 510 eV, and are extrapolated to no smearing. PBEsol and RPBE have the same structures, scaled to the host's volume in that functional, with no relaxation or search of their own, so a very low barrier can come out negative. They start from r²SCAN's state, or for a foreign guest from V to Ni afresh, with a moment on it.", "search": "The learned potential PET-MAD-S 1.6 let the guest fall, up to six times, to any lower state that it found within 2 Å or behind a barrier under 0.3 eV. It then pulled it in up to 16 directions until it rested in a well 2 Å or more away, and relaxed up to six of those paths. r²SCAN ran up to four of the lowest. From r²SCAN's start, another learned potential then made bands to up to 32 points around the guest, and r²SCAN ran up to three of the lowest. Where r²SCAN met a lower start, both searches proposed again from there, for up to six rounds in all. r²SCAN's lowest band from the last start that moves the guest 1.8 Å or more is given, with any that ends in a well preferred.", "definitions": "The solution energy is the cell's with the guest, less the host's and that of an atom of the guest's element. Where the host relaxed to a lower state once the guest was taken out, that state is the reference (host_settled_by_eV). The barrier is the path's top over its start, and the top over the element is the sum of those two. Any settling of the glass along the path counts in its top and end. An element's reference is its crystal, relaxed in each functional: diamond-type Ge. A rate is (kT/h) exp(−barrier/kT), with that prefactor assumed, for a guest that is already at the start. It ignores the hop back, and so is no rate of diffusion. Neighbours lie within 0.45 Å of the sum of the two covalent radii. Charges and volumes are Bader's, and are null where the program warned of unstable basins at or beside the guest, and for Be, whose charges proved erratic. Moments are Hirshfeld's, and in a host that is otherwise no magnet a small one on the cell alone may be an artefact. atoms_near lists those within 3.6 Å of the guest, by their x, y and z from it in Å. band is at the one k-point, and gives each image's distance of the guest from its start in Å, and its energy in eV. Of the other bands, an unfinished one was usually stopped as too high, so its top is no saddle, and one to no well ends under 0.05 eV below its top. band's_warnings are the program's own codes. estimated_change_at_a_relaxed_volume_eV comes from the pressures and the bulk modulus, and isn't included in any value.", "lab_check": "This missed its check. It rests on three loose measurements of Cu's activation energy, with a mark of 25% on average. The last probably includes the energy of solution, and our mean top over the element is 58% under it. We found no value that we could use for amorphous Ta–N, Ta–Si–N, Ti–Si–N, W–N or a carbide. In 32 scored cases in metallic glasses the same barrier was on average 53% off, and too low in all. So these single hops' barriers and rates shouldn't be taken for those of long-range diffusion. No solution energy was checked.", "known_errors": "Sites differ, so in nitrides and carbides a case's mean solution energy has a standard error of about 0.24 eV (34% of its typical size), and its mean barrier one of 0.23 eV (18%). In other hosts those are 0.16 eV (26%) and 0.18 eV (16%). A missed path leaves a barrier too high, and a missed site leaves a solution energy too high and usually its barrier too low. A settling of the glass that no run exposed counts as binding, and leaves a solution energy too low. The later rounds of the search lowered the first round's top by over 0.1 eV in 161 of 791 voids. In 5% of hops the motion across the top is chiefly the host's, so the barrier of the guest's own step may differ. In 15 cases, a search twice as hard from another seed moved 90 solution energies by a mean of 0.24 eV (31% of their mean size): 22 down and 14 up by over 0.1 eV, and at worst by 2.0. It moved 88 barriers by a mean of 0.29 eV (22% of their mean size): 22 down and 24 up by over 0.1 eV, and at worst by 2.5. It moved those 15 cases' mean barriers by a mean of 0.16 eV (12% of their mean size). Going from the one k-point to the mesh moved 1309 barriers of voids and vacancies by a mean of 0.05 eV (5% of their mean size), and a 3×3×3 mesh then moved 16 voids' barriers by a mean of 0.02 eV (1% of their mean size). VASP's r²SCAN, on the same structures, differed from 23 barriers by a mean of 0.005 eV (0.5% of their mean size). The test of a top's order left 13 voids' barriers unchanged, 12 of them in metallic glasses. Three more, in trial cells of nitrides, gave no comparison, as the repeat found a lower start. No larger cell was tried.", "the_host": {"cells": "3 periodic cells with no surface, chosen from four or five for a low energy and no strong Bragg peak, though so small a cell can be partly ordered or demixed. Learned potentials quenched them from the melt (NEP89, under 1 GPa, at about 800 K/ps; PET-MAD-S 1.6 at about 400 K/ps), with springs to keep hot anions from pairing. The learned PET-MAD-S 1.6 annealed each briefly and kept whichever of 370 or more local disturbances, swaps of unlike atoms among them, lowered it, and r²SCAN relaxed it to about zero stress. Such a glass can still settle further, and a deposited film can be more porous, less pure or crystalline.", "atoms_in_a_cell": {"C": 28, "N": 28, "Ta": 56}, "in_r²SCAN_without_spin": {"density_g_cm3": 13.26, "one_cell's_rough_bulk_modulus_GPa": 240, "states_at_the_Fermi_level_per_eV_and_atom": 0.29, "mean_Bader_charges_e": {"C": -1.75, "N": -1.7, "Ta": 1.73}}}, "over_the_voids": {"solution_energy_eV": {"count": 6, "mean": {"r²SCAN": 1.06, "PBEsol": 0.68, "RPBE": 1.01}, "r²SCAN's_range": [0.62, 1.67], "r²SCAN's_standard_error": 0.18, "methods'_agreement_beyond_0.05_eV": {"on_each_member's_sign": {"agree": 6, "disagree": 0}, "on_each_pair's_order": {"agree": 9, "disagree": 5, "too_close_to_tell": 1}}}, "barrier_eV": {"count": 6, "mean": {"r²SCAN": 2.19, "PBEsol": 2.15, "RPBE": 2.02}, "r²SCAN's_range": [1.6, 3.66], "r²SCAN's_standard_error": 0.31, "methods'_agreement_beyond_0.05_eV": {"on_each_member's_sign": {"agree": 6, "disagree": 0}, "on_each_pair's_order": {"agree": 9, "disagree": 2, "too_close_to_tell": 4}}}, "top_over_the_element_eV": {"count": 6, "mean": {"r²SCAN": 3.25, "PBEsol": 2.83, "RPBE": 3.03}, "r²SCAN's_range": [2.39, 4.45], "r²SCAN's_standard_error": 0.28, "methods'_agreement_beyond_0.05_eV": {"on_each_member's_sign": {"agree": 6, "disagree": 0}, "on_each_pair's_order": {"agree": 13, "disagree": 0, "too_close_to_tell": 2}}}}, "voids": [{"cell": 1, "solution_energy_eV": {"r²SCAN": 0.95, "PBEsol": 0.22, "RPBE": 0.97}, "barrier_eV": {"r²SCAN": 2.23, "PBEsol": 2.26, "RPBE": 1.98}, "top_over_the_element_eV": {"r²SCAN": 3.18, "PBEsol": 2.48, "RPBE": 2.95}, "end_over_start_eV": {"r²SCAN": 0.7, "PBEsol": 0.81, "RPBE": 0.61}, "log10_of_the_hop's_rate_per_s": {"100 °C": {"r²SCAN": -17.2, "PBEsol": -17.6, "RPBE": -13.9, "spread": 3.7}, "400 °C": {"r²SCAN": -3.6, "PBEsol": -3.8, "RPBE": -1.7, "spread": 2.1}}, "in_r²SCAN": {"start's_distance_from_the_void_Å": 1.9, "at_the_start": {"neighbours": {"C": {"count": 1, "shortest_Å": 1.97, "mean_Å": 1.97}, "Ta": {"count": 6, "shortest_Å": 2.61, "mean_Å": 2.72}}, "charge_e": -0.43, "volume_Å³": 17.8, "moment_μB": 0.0, "atoms_near": "C -0.37 -1.93 -0.11; Ta 1.30 -1.75 -1.44; Ta -1.91 1.83 0.26; Ta 1.08 2.24 0.95; N -0.56 1.50 2.15; Ta -2.12 -1.01 1.33; Ta 0.54 -0.21 2.77; Ta -0.29 1.39 -2.45; C -0.31 2.92 -0.58; N -3.15 0.12 -0.20; C 0.73 -0.38 -3.05; N 2.14 -1.42 2.06; C 3.04 1.45 0.35; N -0.79 -1.76 2.81; Ta 0.99 -3.03 1.33"}, "host_atoms_displaced_over_1_Å_at_the_start": {"C": 1, "N": 1}, "rise_in_the_cell's_pressure_on_insertion_GPa": 0.9, "estimated_change_at_a_relaxed_volume_eV": {"solution_energy": -0.02, "barrier": -0.11}, "at_the_top": {"neighbours": {"C": {"count": 1, "shortest_Å": 1.9, "mean_Å": 1.9}, "Ta": {"count": 6, "shortest_Å": 2.52, "mean_Å": 2.79}}, "charge_e": -0.32, "volume_Å³": 17.9, "moment_μB": 0.0, "atoms_near": "C 0.37 1.62 0.92; Ta 1.66 -0.19 1.89; Ta -1.14 -1.91 -1.29; N 1.17 -1.29 -1.92; Ta 0.21 0.45 -2.66; Ta 2.57 0.32 -1.15; Ta -1.67 2.08 1.21; N -0.20 -1.58 2.47; C 1.06 2.01 2.04; Ta 1.94 -2.48 -0.30; C -2.66 -1.91 0.03; C 3.20 -0.95 0.58; C -1.63 -0.52 -2.94; Ta -1.73 -0.34 2.92; C -0.11 -3.41 -0.25; N -0.76 2.33 -2.57; N -3.14 0.62 1.58"}, "moving_most_across_the_top": "C, 1.9 Å from the guest", "at_the_end": {"neighbours": {"C": {"count": 1, "shortest_Å": 1.96, "mean_Å": 1.96}, "Ta": {"count": 6, "shortest_Å": 2.6, "mean_Å": 2.74}}, "charge_e": -0.56, "volume_Å³": 18.9, "moment_μB": 0.0}, "jump_Å": 2.38, "neighbours_left_behind": 5, "other_atoms_that_moved_over_1_Å": ["C 1.8"], "band": [[0.0, 0.0], [0.4, 0.47], [0.9, 1.08], [1.5, 0.97], [1.8, 1.12], [2.0, 1.8], [2.3, 2.3], [2.4, 2.0], [2.4, 1.15], [2.4, 0.79], [2.4, 0.59]], "other_bands'_tops_eV": ["3.66 (unfinished)", "3.75 (unfinished)", "5.40 (unfinished)"], "moved_with_spin": false, "rise_in_the_cell's_pressure_from_start_to_top_GPa": 1.66}}, {"cell": 1, "doubts": ["Some of these results are doubtful; see the notes after them."], "solution_energy_eV": {"r²SCAN": 0.62, "PBEsol": 0.31, "RPBE": 0.64}, "barrier_eV": {"r²SCAN": 2.17, "PBEsol": 1.7, "RPBE": 1.85}, "top_over_the_element_eV": {"r²SCAN": 2.79, "PBEsol": 2.02, "RPBE": 2.49}, "end_over_start_eV": {"r²SCAN": 2.13, "PBEsol": 1.76, "RPBE": 1.88}, "log10_of_the_hop's_rate_per_s": {"100 °C": {"r²SCAN": -16.4, "PBEsol": -10.1, "RPBE": -12.2, "spread": 6.3}, "400 °C": {"r²SCAN": -3.1, "PBEsol": 0.4, "RPBE": -0.7, "spread": 3.5}}, "host_settled_by_eV": {"r²SCAN": 0.44}, "in_r²SCAN": {"start's_distance_from_the_void_Å": 1.6, "at_the_start": {"neighbours": {"Ta": {"count": 7, "shortest_Å": 2.49, "mean_Å": 2.77}}, "charge_e": -0.93, "volume_Å³": 19.0, "moment_μB": 0.0, "atoms_near": "Ta 1.79 -0.95 1.44; Ta -0.52 0.94 -2.27; C 0.02 -0.21 2.63; Ta 2.03 1.76 0.12; Ta 1.98 -1.11 -1.66; Ta -0.81 2.73 -0.03; Ta -1.26 -1.74 1.94; C 0.10 -2.85 0.81; N -2.68 -1.44 0.43; Ta -1.45 -2.54 -1.10; N -2.43 1.73 -1.03; C 0.88 2.66 -1.46; N -1.88 1.95 1.78; N 0.77 2.86 1.49; C -1.84 -0.79 -2.71; Ta -3.21 -0.23 -1.15; C 0.46 -2.54 -2.36"}, "host_atoms_displaced_over_1_Å_at_the_start": {"C": 1, "N": 2, "Ta": 2}, "rise_in_the_cell's_pressure_on_insertion_GPa": 1.74, "estimated_change_at_a_relaxed_volume_eV": {"solution_energy": -0.07, "barrier": 0.0}, "at_the_top": {"neighbours": {"N": {"count": 1, "shortest_Å": 1.88, "mean_Å": 1.88}, "Ta": {"count": 7, "shortest_Å": 2.58, "mean_Å": 2.85}}, "charge_e": 0.05, "volume_Å³": 15.9, "moment_μB": 0.0, "atoms_near": "N 0.33 1.38 1.22; N -0.77 1.20 -2.08; N -1.23 -2.20 -0.49; Ta 0.24 -2.31 1.12; Ta 0.77 2.31 -0.90; C 1.61 -0.91 1.83; Ta -1.61 -0.86 -2.04; Ta -2.48 -1.02 0.81; Ta -0.13 0.10 2.98; Ta -2.48 1.60 -0.88; Ta 1.11 0.35 -2.95; N -1.46 -1.49 2.57; Ta 2.42 1.01 2.16; Ta 3.09 -1.55 0.40; N 2.48 2.38 0.57"}, "moving_most_across_the_top": "the guest", "at_the_end": {"neighbours": {"N": {"count": 1, "shortest_Å": 1.88, "mean_Å": 1.88}, "Ta": {"count": 6, "shortest_Å": 2.58, "mean_Å": 2.69}}, "charge_e": -0.18, "volume_Å³": 16.3, "moment_μB": 0.0}, "jump_Å": 2.31, "neighbours_left_behind": 5, "other_atoms_that_moved_over_1_Å": ["C 1.2"], "band": [[0.0, 0.0], [0.1, 0.11], [0.1, 0.22], [0.1, 0.23], [0.1, 0.16], [0.4, 0.61], [0.9, 1.09], [1.3, 1.71], [1.9, 2.16], [2.3, 2.11]], "other_bands'_tops_eV": ["3.99", "4.33", "4.41 (unfinished)", "5.85 (unfinished)"], "moved_with_spin": false, "rise_in_the_cell's_pressure_from_start_to_top_GPa": -0.05}, "notes_on_the_results": {"doubts": ["The end lies under 0.05 eV below the top, on the band or in the single points, so the guest may fall straight back.", "The host settled by 0.4 eV around this guest, so its cell is no longer quite the one that other guests met."]}}, {"cell": 2, "solution_energy_eV": {"r²SCAN": 1.67, "PBEsol": 1.48, "RPBE": 1.62}, "barrier_eV": {"r²SCAN": 1.77, "PBEsol": 2.08, "RPBE": 1.55}, "top_over_the_element_eV": {"r²SCAN": 3.44, "PBEsol": 3.56, "RPBE": 3.17}, "end_over_start_eV": {"r²SCAN": 1.43, "PBEsol": 1.91, "RPBE": 1.39}, "log10_of_the_hop's_rate_per_s": {"100 °C": {"r²SCAN": -11.0, "PBEsol": -15.1, "RPBE": -8.0, "spread": 7.1}, "400 °C": {"r²SCAN": -0.1, "PBEsol": -2.4, "RPBE": 1.6, "spread": 4.0}}, "in_r²SCAN": {"start's_distance_from_the_void_Å": 1.2, "at_the_start": {"neighbours": {"Ta": {"count": 7, "shortest_Å": 2.51, "mean_Å": 2.71}}, "charge_e": -0.84, "volume_Å³": 17.8, "moment_μB": 0.0, "atoms_near": "C 0.82 0.02 -2.27; Ta 1.79 1.72 0.34; Ta -0.84 -1.29 -2.05; N -1.49 0.75 1.95; Ta -2.31 -0.97 0.95; Ta 0.36 -2.60 0.63; Ta 2.31 -1.07 -0.92; Ta 0.19 -0.38 2.70; Ta -0.73 1.72 -2.47; C 1.76 1.10 2.48; C -2.33 2.15 -0.94; N -2.77 -1.49 -1.06; N -0.42 -3.22 -1.28; C 1.12 -2.29 2.53; Ta -0.97 3.46 -0.09"}, "host_atoms_displaced_over_1_Å_at_the_start": {"C": 1}, "rise_in_the_cell's_pressure_on_insertion_GPa": 2.74, "estimated_change_at_a_relaxed_volume_eV": {"solution_energy": -0.03, "barrier": -0.22}, "at_the_top": {"neighbours": {"C": {"count": 1, "shortest_Å": 2.23, "mean_Å": 2.23}, "Ta": {"count": 5, "shortest_Å": 2.46, "mean_Å": 2.6}}, "charge_e": -0.48, "volume_Å³": 17.3, "moment_μB": 0.0, "atoms_near": "C 0.27 0.98 1.98; Ta 0.17 2.07 -1.32; Ta -1.05 -0.56 2.16; Ta 0.98 -1.15 -2.04; C -0.63 0.42 -2.48; Ta 2.13 -1.30 1.18; Ta -0.89 -2.64 -0.21; N -2.77 0.54 1.09; C 1.26 -2.73 -0.40; C -0.73 -2.62 1.83; N -0.75 3.23 0.20; Ta 2.34 1.98 1.46; Ta -1.73 2.22 1.95; C 0.51 2.16 2.64; C 2.31 2.56 -0.59; C 2.55 -2.33 -0.76"}, "moving_most_across_the_top": "the guest", "at_the_end": {"neighbours": {"C": {"count": 1, "shortest_Å": 2.01, "mean_Å": 2.01}, "Ta": {"count": 6, "shortest_Å": 2.5, "mean_Å": 2.7}}, "charge_e": -0.52, "volume_Å³": 17.4, "moment_μB": 0.0}, "jump_Å": 2.39, "neighbours_left_behind": 4, "other_atoms_that_moved_over_1_Å": ["C 1.1"], "band": [[0.0, 0.0], [0.1, 0.15], [0.2, 0.21], [0.2, 0.4], [0.5, 1.01], [1.0, 1.48], [1.6, 1.83], [2.1, 1.61], [2.4, 1.45]], "other_bands'_tops_eV": ["2.57 (unfinished)", "2.68 (unfinished)", "3.66 (unfinished)"], "moved_with_spin": false, "rise_in_the_cell's_pressure_from_start_to_top_GPa": 2.24}}, {"cell": 2, "solution_energy_eV": {"r²SCAN": 0.79, "PBEsol": 0.8, "RPBE": 0.58}, "barrier_eV": {"r²SCAN": 3.66, "PBEsol": 3.45, "RPBE": 3.51}, "top_over_the_element_eV": {"r²SCAN": 4.45, "PBEsol": 4.26, "RPBE": 4.09}, "end_over_start_eV": {"r²SCAN": 2.09, "PBEsol": 1.72, "RPBE": 1.99}, "log10_of_the_hop's_rate_per_s": {"100 °C": {"r²SCAN": -36.6, "PBEsol": -33.7, "RPBE": -34.5, "spread": 2.9}, "400 °C": {"r²SCAN": -14.3, "PBEsol": -12.7, "RPBE": -13.1, "spread": 1.6}}, "in_r²SCAN": {"start's_distance_from_the_void_Å": 0.1, "at_the_start": {"neighbours": {"Ta": {"count": 8, "shortest_Å": 2.55, "mean_Å": 2.82}}, "charge_e": -0.87, "volume_Å³": 18.3, "moment_μB": 0.0, "atoms_near": "Ta 1.31 1.60 1.49; Ta -2.07 -1.54 -0.02; Ta -1.56 1.38 -1.57; Ta 2.08 -1.21 -1.11; C -1.60 -0.74 -2.00; N 2.47 -0.39 0.99; C -0.02 2.75 -0.11; Ta 1.36 1.77 -1.62; Ta 1.28 -1.66 1.96; N -0.58 -2.65 1.38; C -1.44 2.75 0.39; Ta -1.99 1.41 2.17; Ta 0.23 -0.70 -3.23; N -2.85 -0.54 1.86; N 0.77 -2.58 -2.22; C -0.13 1.58 -3.16"}, "host_atoms_displaced_over_1_Å_at_the_start": {"N": 1}, "rise_in_the_cell's_pressure_on_insertion_GPa": 4.19, "estimated_change_at_a_relaxed_volume_eV": {"solution_energy": -0.15, "barrier": -0.05}, "at_the_top": {"neighbours": {"N": {"count": 1, "shortest_Å": 2.3, "mean_Å": 2.3}, "Ta": {"count": 6, "shortest_Å": 2.33, "mean_Å": 2.65}}, "charge_e": -0.55, "volume_Å³": 17.6, "moment_μB": 0.0, "atoms_near": "N -1.09 -1.52 -1.35; Ta 0.39 2.26 -0.43; Ta 0.88 -2.14 0.47; C 0.57 1.79 1.72; Ta -2.21 -1.15 0.52; Ta 2.40 0.59 1.28; Ta -1.68 0.42 -2.31; Ta 0.60 -1.36 -2.58; C -1.56 2.39 -1.37; C -0.90 -2.61 1.59; N -3.27 0.06 -0.90; N 1.92 -2.51 -1.29"}, "moving_most_across_the_top": "the guest", "at_the_end": {"neighbours": {"C": {"count": 1, "shortest_Å": 1.96, "mean_Å": 1.96}, "Ta": {"count": 8, "shortest_Å": 2.52, "mean_Å": 2.73}}, "charge_e": -0.35, "volume_Å³": 15.3, "moment_μB": 0.0}, "jump_Å": 4.97, "neighbours_left_behind": 7, "other_atoms_that_moved_over_1_Å": ["N 1.3"], "band": [[0.0, 0.0], [0.7, 0.46], [1.3, 0.49], [1.4, 0.58], [1.7, 1.04], [2.3, 2.69], [3.0, 3.55], [3.6, 3.72], [4.2, 3.27], [4.8, 2.3], [5.0, 2.13]], "other_bands'_tops_eV": ["3.14 (to no well)", "5.11 (unfinished)", "5.98 (unfinished)", "5.44 (unfinished)"], "moved_with_spin": false, "rise_in_the_cell's_pressure_from_start_to_top_GPa": 0.46}}, {"cell": 3, "solution_energy_eV": {"r²SCAN": 0.79, "PBEsol": 0.3, "RPBE": 0.72}, "barrier_eV": {"r²SCAN": 1.6, "PBEsol": 1.72, "RPBE": 1.56}, "top_over_the_element_eV": {"r²SCAN": 2.39, "PBEsol": 2.02, "RPBE": 2.28}, "end_over_start_eV": {"r²SCAN": 0.81, "PBEsol": 0.93, "RPBE": 0.84}, "log10_of_the_hop's_rate_per_s": {"100 °C": {"r²SCAN": -8.7, "PBEsol": -10.3, "RPBE": -8.2, "spread": 2.1}, "400 °C": {"r²SCAN": 1.2, "PBEsol": 0.3, "RPBE": 1.5, "spread": 1.2}}, "in_r²SCAN": {"start's_distance_from_the_void_Å": 0.5, "at_the_start": {"neighbours": {"C": {"count": 1, "shortest_Å": 2.11, "mean_Å": 2.11}, "Ta": {"count": 8, "shortest_Å": 2.58, "mean_Å": 2.78}}, "charge_e": -0.38, "volume_Å³": 15.8, "moment_μB": 0.0, "atoms_near": "C -1.46 1.28 -0.82; N 2.24 -1.05 -0.50; Ta -2.09 0.85 1.26; C 0.19 -2.40 1.01; Ta 2.09 0.93 -1.33; Ta 1.11 1.41 1.94; Ta -2.28 -0.66 -1.36; Ta 0.33 -2.45 -1.18; Ta -0.07 -1.13 2.65; Ta -0.31 2.94 -0.12; Ta -0.50 1.32 -2.75; C -0.70 -1.15 -2.78; N -1.68 -2.56 -0.78; C -0.62 1.11 3.13; N 2.74 1.96 0.27; C 0.83 2.90 -1.87"}, "host_atoms_displaced_over_1_Å_at_the_start": {"C": 1, "Ta": 1}, "rise_in_the_cell's_pressure_on_insertion_GPa": 2.34, "estimated_change_at_a_relaxed_volume_eV": {"solution_energy": -0.11, "barrier": -0.09}, "at_the_top": {"neighbours": {"C": {"count": 1, "shortest_Å": 1.87, "mean_Å": 1.87}, "N": {"count": 1, "shortest_Å": 2.22, "mean_Å": 2.22}, "Ta": {"count": 5, "shortest_Å": 2.38, "mean_Å": 2.62}}, "charge_e": -0.09, "volume_Å³": 15.8, "moment_μB": 0.0, "atoms_near": "C 1.15 -1.36 0.55; N -0.83 -1.48 -1.43; Ta -1.12 1.98 0.70; Ta 0.94 0.00 2.32; Ta -1.37 0.52 -2.05; Ta 1.29 -1.39 -1.76; C -0.57 2.39 -1.41; Ta -2.32 -2.05 -0.25; N 2.91 0.14 -1.19; C 0.35 0.02 -3.29; C 0.35 2.20 2.60; Ta 0.70 -3.32 1.05; Ta 2.04 2.57 1.41; Ta 3.18 -1.59 0.52"}, "moving_most_across_the_top": "the guest", "at_the_end": {"neighbours": {"C": {"count": 1, "shortest_Å": 1.93, "mean_Å": 1.93}, "N": {"count": 1, "shortest_Å": 2.13, "mean_Å": 2.13}, "Ta": {"count": 7, "shortest_Å": 2.44, "mean_Å": 2.75}}, "charge_e": -0.14, "volume_Å³": 15.0, "moment_μB": 0.0}, "jump_Å": 2.47, "neighbours_left_behind": 5, "other_atoms_that_moved_over_1_Å": [], "band": [[0.0, 0.0], [0.0, 0.05], [0.5, 0.31], [0.7, 0.56], [1.1, 1.19], [1.5, 1.5], [2.3, 0.91], [2.5, 0.78]], "other_bands'_tops_eV": ["1.52", "2.16 (unfinished)", "2.29 (unfinished)", "4.00 (unfinished)"], "moved_with_spin": false, "rise_in_the_cell's_pressure_from_start_to_top_GPa": 0.9}}, {"cell": 3, "solution_energy_eV": {"r²SCAN": 1.57, "PBEsol": 0.94, "RPBE": 1.52}, "barrier_eV": {"r²SCAN": 1.69, "PBEsol": 1.7, "RPBE": 1.67}, "top_over_the_element_eV": {"r²SCAN": 3.25, "PBEsol": 2.64, "RPBE": 3.19}, "end_over_start_eV": {"r²SCAN": 1.46, "PBEsol": 1.83, "RPBE": 1.49}, "log10_of_the_hop's_rate_per_s": {"100 °C": {"r²SCAN": -9.9, "PBEsol": -10.1, "RPBE": -9.7, "spread": 0.4}, "400 °C": {"r²SCAN": 0.5, "PBEsol": 0.4, "RPBE": 0.6, "spread": 0.2}}, "in_r²SCAN": {"start's_distance_from_the_void_Å": 0.1, "at_the_start": {"neighbours": {"N": {"count": 1, "shortest_Å": 1.98, "mean_Å": 1.98}, "Ta": {"count": 7, "shortest_Å": 2.51, "mean_Å": 2.75}}, "charge_e": 0.04, "volume_Å³": 13.5, "moment_μB": 0.0, "atoms_near": "N -1.12 -0.66 1.49; C 1.83 1.15 -1.20; Ta -0.47 2.00 -1.44; N 1.25 -1.94 1.02; N -2.13 1.42 -0.13; Ta 0.82 -0.17 2.46; Ta -0.17 -1.22 -2.33; Ta 2.60 -0.57 -0.03; Ta 1.41 2.18 0.77; Ta -1.19 -2.59 0.58; N -0.17 1.85 2.35; C -2.01 -1.67 -1.45; N -0.94 0.64 -2.81; N 1.81 -1.61 -1.84; Ta -2.81 0.43 1.56; Ta -2.86 0.45 -1.79"}, "host_atoms_displaced_over_1_Å_at_the_start": {}, "rise_in_the_cell's_pressure_on_insertion_GPa": 1.16, "estimated_change_at_a_relaxed_volume_eV": {"solution_energy": -0.03, "barrier": 0.0}, "at_the_top": {"neighbours": {"N": {"count": 2, "shortest_Å": 1.93, "mean_Å": 1.96}, "Ta": {"count": 6, "shortest_Å": 2.54, "mean_Å": 2.67}}, "charge_e": 0.15, "volume_Å³": 13.9, "moment_μB": 0.0, "atoms_near": "N 0.22 -0.22 1.90; N -0.84 1.80 0.17; Ta 0.27 -2.30 1.05; Ta 1.38 -0.53 -2.14; C -0.55 -1.24 -2.23; Ta -1.54 1.01 -1.88; Ta -1.62 0.78 2.04; Ta -2.34 -1.43 -0.23; Ta 0.82 2.37 -1.16; N 2.53 -1.46 1.19; N 0.61 1.27 -2.84; N -3.15 -0.04 1.19; Ta 2.08 0.26 2.69; C 2.94 1.48 -0.98; N 1.15 2.23 2.58"}, "moving_most_across_the_top": "C, 2.6 Å from the guest", "at_the_end": {"neighbours": {"C": {"count": 1, "shortest_Å": 2.27, "mean_Å": 2.27}, "Ta": {"count": 7, "shortest_Å": 2.46, "mean_Å": 2.69}}, "charge_e": -0.85, "volume_Å³": 17.9, "moment_μB": 0.0}, "jump_Å": 2.35, "neighbours_left_behind": 5, "other_atoms_that_moved_over_1_Å": ["C 2.0"], "band": [[0.0, 0.0], [0.2, 0.31], [0.7, 1.01], [1.2, 1.55], [1.4, 1.69], [1.5, 1.64], [1.7, 1.53], [2.0, 1.55], [2.4, 1.38]], "other_bands'_tops_eV": ["2.11 (unfinished)", "2.22 (unfinished)", "2.36 (unfinished)", "2.97 (unfinished)"], "moved_with_spin": false, "rise_in_the_cell's_pressure_from_start_to_top_GPa": 0.01}}], "run_times": ["a search for paths on the learned potential PET-MAD-S 1.6 (113 atoms): 5,972 s on 16 vCPUs (AMD EPYC).", "r²SCAN relaxations and elastic bands in our DFT code, for a guest in a void, 14 runs (113 atoms): 36 to 125 s each on one H100.", "searches for saddles and their ends with a learned potential, and not DFT, 7 runs (113 atoms): 36 to 148 s each on one shared H100.", "searches for lower electronic states, and single points in r²SCAN, PBEsol and RPBE, in our DFT code, 8 runs (112 to 113 atoms): 44 to 115 s each on one H100.", "a search for paths on the learned potential PET-MAD-S 1.6 (113 atoms): 2,232 s on 4 vCPUs (Intel Xeon).", "r²SCAN relaxation of an element's crystal in our DFT code (2 atoms): 7 s on 8 vCPUs (AMD EPYC).", "PBEsol relaxation of an element's crystal in our DFT code (2 atoms): 6 s on 8 vCPUs (AMD EPYC).", "RPBE relaxation of an element's crystal in our DFT code (2 atoms): 7 s on 8 vCPUs (AMD EPYC).", "searches for lower electronic states, and single points in r²SCAN, PBEsol and RPBE, in our DFT code, 2 runs (112 atoms): 37 to 47 s each on one H200."]}